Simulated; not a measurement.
{"formula": "Zr6PtBi2", "space_group": "P-62m", "property": "plasma frequency and Fermi velocity", "method": {"name": "r²SCAN", "program": "The DFT code and BoltzTraP2 26.3.1", "known_error": "In our tests on 28 metals, its plasma frequencies missed the measured ones by 13% in the median and were mostly too high, most of all in the magnets Fe and FeSn, at 1.7 and 2.6 times the measured."}, "notes": ["BoltzTraP2 interpolated the bands from 120 irreducible k-points. The sums over the Fermi surface are at 300 K, without spin–orbit coupling. The plasma frequency is Drude's, unscreened. All electrons are taken to have one mean free path λ, which isn't calculated. Correlations that make electrons heavier are left out."], "structure": {"cell": {"a": 7.95, "c": 3.746}, "sites": [["Zr", "3f", 0.4003, 0, 0], ["Zr", "3g", 0.7538, 0, 0.5], ["Pt", "1a", 0, 0, 0], ["Bi", "2d", "1/3", "2/3", 0.5]], "relaxed_in": "r²SCAN", "starting_structure": "a calculated one, made by putting other elements into a structure from the Materials Project or the Crystallography Open Database and relaxing it with the learned potential PET-OMat"}, "values": {"plasma_frequency_eV": 3.17, "rms_fermi_velocity_1e5_m_per_s": 3.69, "resistivity_times_mean_free_path_1e-16_ohm_m2": 18.6, "lowest_plasma_frequency_eV": 1.72, "highest_plasma_frequency_eV": 4.91, "resistivity_times_mean_free_path_along_best_axis_1e-16_ohm_m2": 7.85, "resistivity_times_mean_free_path_along_worst_axis_1e-16_ohm_m2": 59.5}, "ground_state": {"method": "r²SCAN", "program": "dft", "energy_above_hull_meV_per_atom": 0, "magnetic_order": "none"}, "notes_on_the_results": {"notes": ["The plasma frequency is 1.72 eV in the ab plane and 4.91 along c, with a root mean square of 3.17. On their own k-mesh, these sums have 0.64 states per eV and atom at the Fermi level.", "The resistivity times λ is 59.5 × 10⁻¹⁶ Ω m² in the ab plane and 7.85 along c, with a harmonic mean of 18.6."]}, "run_times": {"this_property": ["r²SCAN single point with band energies (9 atoms, 275 k-points, bands at 49 k-points): 25 s on 4 vCPUs (AMD EPYC).", "r²SCAN single point with band energies, 2 runs (9 atoms, 275 k-points): 12 s (bands at 120 k-points) and 28 s (bands at 320 k-points) on 16 vCPUs (AMD EPYC).", "BoltzTraP2, band interpolation and Boltzmann transport, 2 runs (9 atoms, 8 bands): 3 s (49 irreducible k-points) and 4 s (120 irreducible k-points) on 4 vCPUs (AMD EPYC).", "Together these used 13 vCPU-minutes."]}}